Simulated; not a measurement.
{"formula": "Cu3MgScSe4", "space_group": "P-43m", "property": "second-order optical susceptibility", "method": {"name": "r²SCAN perturbation theory to third order, for the electrons at low frequency with the ions held", "program": "The DFT code, with our own scripts for the figures over directions", "known_error": "In our tests on 17 crystals with gaps over 1.5 eV in r²SCAN, a main entry was typically 15% from the one measured with infrared light and at worst 3 times it, in NaNO₂, and small entries were far rougher."}, "notes": ["The response has local fields but no excitons, and keeps r²SCAN's own gap, which is about 1.6 eV on its k-mesh, though a mesh can miss the band edges.", "d is half of χ⁽²⁾, in Voigt's notation with x, y and z along a, b and c. Symmetry, and Kleinman's at low frequency, gives the entries that aren't listed, and all change sign in the inverted crystal.", "A powder's d is Kurtz and Perry's root mean square over orientations, which ignores phase matching. The largest d is a size, without its sign.", "Copper's filled 3d levels lie too high in r²SCAN, which often makes the gap far too narrow, so the electrons' response may be several times too large.", "A direction in square brackets is a lattice vector's.", "The remaining notes are on the crystal's structure and ground state.", "r²SCAN puts Cu's and Ag's filled d levels too high, so such a compound's gap is typically 0.6 to 1.1 eV too narrow, and can close."], "values": {"powder_d_pm_per_V": 9.65, "largest_d_with_pump_and_harmonic_polarised_alike_pm_per_V": 13.2, "light_polarised_for_that_d": "along [111]", "d_pm_per_V": {"d14": -11.4}, "refractive_index": 2.586, "miller_ratio_pm_per_V": 0.052}, "structure": {"cell": {"a": 5.816}, "sites": [["Cu", "3c", 0, 0.5, 0.5], ["Mg", "1a", 0, 0, 0], ["Sc", "1b", 0.5, 0.5, 0.5], ["Se", "4e", 0.252, 0.252, 0.252]], "relaxed_in": "r²SCAN", "starting_structure": "a calculated one from the Alexandria database"}, "ground_state": {"method": "r²SCAN", "program": "dft", "energy_above_hull_meV_per_atom": 96, "magnetic_order": "none"}, "notes_on_the_results": {"notes": ["Miller's ratio is the powder's d over the cube of the mean linear susceptibility. The run bounds its own numerical error at 0.01 pm/V in an entry of d."]}, "run_times": {"this_property": ["r²SCAN DFPT Raman tensors and χ⁽²⁾ with their ground state (9 atoms, 4×4×4 k-mesh, further k-points of its own for the field's response): 1.7 min on 16 vCPUs (Intel Xeon)."]}}